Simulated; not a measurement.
{"formula": "ScZrF6", "space_group": "Fm-3m", "property": "magnetic ordering temperature, exchange couplings and magnons", "method": {"name": "r²SCAN linear response, with a classical Monte Carlo", "program": "The DFT code and UppASD 6.0.2"}, "notes": ["These values belong to the calculated collinear order, which may well not be the real one, and another order would have others.", "The spins are turned slightly, with all the electrons free to relax, and the energy is mapped on E = −Σ J e·e over pairs of unit vectors, so a positive J favours parallel spins.", "The Curie–Weiss temperature is much rougher than an ordering temperature, and can have the wrong sign where couplings compete.", "A coupling's neighbours are the number of such pairs that an atom of its first site has, on average.", "The remaining notes are on the crystal's structure and ground state.", "Without a U, r²SCAN can turn an insulating oxide or halide with moments into a metal.", "r²SCAN can give a metal moments that are too large, or that the real one lacks, and can choose the wrong order."], "caution": "Some of these results are doubtful; see the notes after them.", "structure": {"cell": {"a": 8.253}, "sites": [["Sc", "4a", 0, 0, 0], ["Zr", "4b", 0.5, 0.5, 0.5], ["F", "24e", 0.248, 0, 0]], "relaxed_in": "r²SCAN", "starting_structure": "a calculated one from the Alexandria database"}, "values": {"curie_temperature_K": 223, "mean_field_temperature_K": 291, "curie_weiss_temperature_K": 291, "model_keeps_the_order": true, "magnon_bandwidth_meV": 192, "spin_wave_stiffness_meV_Å2": 653, "exchange_stiffness_pJ_per_m": 1.9, "mean_spins_with_what_they_induce_μB": {"Zr": 1.0}, "chief_couplings": [{"pair": "Zr–Zr", "distance_Å": 5.84, "neighbours": 12, "J_meV": 6.02}, {"pair": "Zr–Zr", "distance_Å": 8.25, "neighbours": 6, "J_meV": 2.95}, {"pair": "Zr–Zr", "distance_Å": 10.11, "neighbours": 24, "J_meV": -0.4}, {"pair": "Zr–Zr", "distance_Å": 13.05, "neighbours": 24, "J_meV": -0.18}]}, "ground_state": {"method": "r²SCAN", "program": "dft", "energy_above_hull_meV_per_atom": 108, "magnetic_order": "ferromagnetic"}, "notes_on_the_results": {"notes": ["An oxide or a halide without a gap is often a false metal, whose couplings can be far from the real crystal's.", "In this calculation it is a metal. The moment on Sc (0.29 μB) counts as induced, and not as a spin. Induced moments are by Hirshfeld's partitioning.", "All of one atom's couplings add up to: Zr +75.3 meV. The model fades them out between 12 and 24 Å, and each sum is of the faded ones, though the chief couplings are given whole.", "In the model this order is stable against every small turn, so no spiral, canting or other order lies lower.", "Moments this small change their size as they turn, which the model leaves out, so the temperatures may be wrong by a factor of two or more.", "The magnons are from linear spin-wave theory without anisotropy. The higher magnons would be broadened by the electrons' spin flips. The model holds these small moments at a fixed size, so its magnons may be far off.", "The response is on a k-mesh of 729 points, with a smearing of 0.1 eV.", "A metal's distant couplings converge slowly. In our test on 142 metals of up to 16 atoms, by the force theorem, a k-mesh 1.5 times as fine, with the couplings faded out by 36 Å, changed the mean-field temperature by a median 1%. It changed those stiffnesses and magnon speeds that we would give as values by a median 3%, and one in ten by over 14%, and it reversed the order's stability against small turns in 9 of the metals.", "The remaining notes are on the crystal's structure and ground state.", "The Sc and Zr ions lie on a symmetry axis and, by a rough count from the net moment, may have their d level partly filled, and no run started from a Jahn–Teller distortion that alternates from ion to ion. So r²SCAN could have missed a gap that needs such a distortion, or an order of the orbitals or charges."]}, "run_times": {"this_property": ["r²SCAN single point (8 atoms, 5×5×5 k-mesh, spin-polarised, light settings): 5 s on 4 vCPUs (AMD EPYC).", "r²SCAN single point with exchange couplings (8 atoms, 9×9×9 k-mesh, spin-polarised): 4.1 min on 4 vCPUs (Intel Xeon).", "UppASD, classical Heisenberg Monte Carlo temperature scan with the model's ground state and spin waves (1 spin and 190 couplings per cell, supercells of some thousands of spins): 3.3 min on 2 vCPUs (AMD EPYC).", "Together these used 23 vCPU-minutes."]}}